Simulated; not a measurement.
{"material": "amorphous Nb₂Si₂O₉ on GaN", "family": "amorphous insulators on GaN and silicon carbide", "design": {"channel": "GaN", "host": "Nb", "guest": "Si", "share": 0.5, "nitrogen": 0}, "what": "one periodic stack of amorphous Nb₂Si₂O₉ and GaN(0001), with two interfaces", "formula": "Ga120Nb18H18N120O90Si18", "method": "Quenched from the melt with the learned potential PET-MAD, and partly relaxed in r²SCAN with the channel's inner planes held. The barriers use this stack's line-up, HSE06 edges for the channel, and dielectric-dependent PBE0 edges for the vibrating glass. The channel is two mirrored halves, whose backs are capped with hydrogen and face each other across a gap.", "check_against_measurements": {"summary": "Barriers for holes were compared with 18 photoemission values from three groups, mostly of simple oxides on GaN. A change of insulator within one group's values was 0.63 eV off, against 1.03 eV for predicting no change, but among the metal oxides alone it was hardly better than predicting no change. Barriers for electrons failed the same check (1.6 eV off, no better than no change), and oxynitrides, the interface's own dipole and the other properties are unchecked.", "properties": {"barrier for holes": {"bar": "missed, with an error in a change of 0.63 eV, where 0.5 was allowed and predicting no change gives 1.03", "least_change_taken_as_resolved": "0.65 eV"}}, "failed": {"barrier for electrons": "an error in a change of 1.63 eV, against a bar of 0.50 and 1.60 for predicting no change"}}, "known_limit": "Against 12 measured cases on GaN and SiC, ten of this method's conduction edges were within about 0.8 eV, as often high as low. MgO's was about 3 eV too low, and that of an oxide of Al and Ti 1.5 eV too high. So a change in the barrier for electrons between insulators was no better than predicting none.", "caveats": ["By our own rule, a cell is partly crystallised if its cations' strongest Bragg peak is over half a perfect crystal's. Glassy ones have 0.15 to 0.4 of it, and some lie between.", "The hybrid's gaps of these glasses can miss those of real films by about 2 eV either way. Silica's is 9.9 eV against a measured 8.9 (Afanas'ev and Stesmans, 2000), and MgO's barriers on GaN are 2.3 eV for holes and 0.1 for electrons, against a measured 1.2 and 2.8 (Supardan and colleagues, 2019)."], "against_photoemission": "This very pair wasn't compared. In the check's SiO₂ on GaN, the barrier for holes is within 0.1 eV of the median of 2 series of measurements (whose values span 1.2 eV). This design may miss by another amount.", "quench_ps": 13.8, "partly_crystallised": false, "strongest_bragg_peak_of_the_cations": 0.261, "barriers_ev": {"electrons": 2.126, "holes": 1.412}, "r2scan_gap_at_one_k_point_ev": 1.664, "largest_force_left_ev_angstrom": 0.152, "structure_from_learned_potential": {"lattice_angstrom": [[9.567, 5.524, 0.0], [-9.567, 5.524, 0.0], [0.0, 0.0, 49.54]], "sites_fractional": [["Ga", 0.0054, 0.5006, 0.5668], ["Ga", 0.1699, 0.8339, 0.5664], ["Ga", 0.0031, 0.0011, 0.5672], ["Ga", 0.1732, 0.3394, 0.5673], ["Ga", 0.3379, 0.6708, 0.5625], ["Ga", 0.3352, 0.1648, 0.5671], ["Ga", 0.5063, 0.5007, 0.5662], ["Ga", 0.667, 0.8273, 0.5662], ["Ga", 0.508, 0.0016, 0.569], ["Ga", 0.6703, 0.3318, 0.5642], ["Ga", 0.8369, 0.6644, 0.5658], ["Ga", 0.836, 0.1651, 0.5671], ["N", 0.1662, 0.6674, 0.5526], ["N", 0.341, 1.0, 0.5542], ["N", 0.168, 0.1693, 0.5543], ["N", 0.3395, 0.5015, 0.5528], ["N", 0.5072, 0.8384, 0.553], ["N", 0.5009, 0.3305, 0.5539], ["N", 0.6726, 0.6653, 0.5524], ["N", 0.8358, 0.9976, 0.5545], ["N", 0.671, 0.165, 0.5533], ["N", 0.8384, 0.4993, 0.5525], ["N", 0.0013, 0.835, 0.5537], ["N", 0.0025, 0.332, 0.5543], ["Ga", 0.1654, 0.6668, 0.5136], ["Ga", 0.3352, 1.0, 0.5147], ["Ga", 0.1666, 0.1671, 0.5146], ["Ga", 0.3341, 0.4994, 0.5137], ["Ga", 0.5019, 0.8355, 0.5139], ["Ga", 0.4996, 0.3328, 0.5142], ["Ga", 0.6675, 0.6665, 0.5137], ["Ga", 0.8339, 0.9996, 0.5145], ["Ga", 0.6669, 0.1654, 0.5141], ["Ga", 0.8345, 0.5003, 0.5136], ["Ga", 0.9999, 0.8337, 0.5142], ["Ga", 0.0001, 0.3331, 0.5145], ["N", 0.0, 0.5, 0.501], ["N", 0.1667, 0.8333, 0.501], ["N", 0.0, 0.0, 0.501], ["N", 0.1667, 0.3333, 0.501], ["N", 0.3333, 0.6667, 0.501], ["N", 0.3333, 0.1667, 0.501], ["N", 0.5, 0.5, 0.501], ["N", 0.6667, 0.8333, 0.501], ["N", 0.5, 0.0, 0.501], ["N", 0.6667, 0.3333, 0.501], ["N", 0.8333, 0.6667, 0.501], ["N", 0.8333, 0.1667, 0.501], ["Ga", 0.0, 0.5, 0.4615], ["Ga", 0.1667, 0.8333, 0.4615], ["Ga", 0.0, 0.0, 0.4615], ["Ga", 0.1667, 0.3333, 0.4615], ["Ga", 0.3333, 0.6667, 0.4615], ["Ga", 0.3333, 0.1667, 0.4615], ["Ga", 0.5, 0.5, 0.4615], ["Ga", 0.6667, 0.8333, 0.4615], ["Ga", 0.5, 0.0, 0.4615], ["Ga", 0.6667, 0.3333, 0.4615], ["Ga", 0.8333, 0.6667, 0.4615], ["Ga", 0.8333, 0.1667, 0.4615], ["N", 0.1667, 0.6667, 0.4486], ["N", 0.3333, 1.0, 0.4486], ["N", 0.1667, 0.1667, 0.4486], ["N", 0.3333, 0.5, 0.4486], ["N", 0.5, 0.8333, 0.4486], ["N", 0.5, 0.3333, 0.4486], ["N", 0.6667, 0.6667, 0.4486], ["N", 0.8333, 1.0, 0.4486], ["N", 0.6667, 0.1667, 0.4486], ["N", 0.8333, 0.5, 0.4486], ["N", 0.0, 0.8333, 0.4486], ["N", 1.0, 0.3333, 0.4486], ["Ga", 0.1667, 0.6667, 0.4091], ["Ga", 0.3333, 1.0, 0.4091], ["Ga", 0.1667, 0.1667, 0.4091], ["Ga", 0.3333, 0.5, 0.4091], ["Ga", 0.5, 0.8333, 0.4091], ["Ga", 0.5, 0.3333, 0.4091], ["Ga", 0.6667, 0.6667, 0.4091], ["Ga", 0.8333, 1.0, 0.4091], ["Ga", 0.6667, 0.1667, 0.4091], ["Ga", 0.8333, 0.5, 0.4091], ["Ga", 0.0, 0.8333, 0.4091], ["Ga", 1.0, 0.3333, 0.4091], ["N", 0.0, 0.5, 0.3962], ["N", 0.1667, 0.8333, 0.3962], ["N", 0.0, 0.0, 0.3962], ["N", 0.1667, 0.3333, 0.3962], ["N", 0.3333, 0.6667, 0.3962], ["N", 0.3333, 0.1667, 0.3962], ["N", 0.5, 0.5, 0.3962], ["N", 0.6667, 0.8333, 0.3962], ["N", 0.5, 0.0, 0.3962], ["N", 0.6667, 0.3333, 0.3962], ["N", 0.8333, 0.6667, 0.3962], ["N", 0.8333, 0.1667, 0.3962], ["Ga", 0.0, 0.5, 0.3567], ["Ga", 0.1667, 0.8333, 0.3567], ["Ga", 0.0, 0.0, 0.3567], ["Ga", 0.1667, 0.3333, 0.3567], ["Ga", 0.3333, 0.6667, 0.3567], ["Ga", 0.3333, 0.1667, 0.3567], ["Ga", 0.5, 0.5, 0.3567], ["Ga", 0.6667, 0.8333, 0.3567], ["Ga", 0.5, 0.0, 0.3567], ["Ga", 0.6667, 0.3333, 0.3567], ["Ga", 0.8333, 0.6667, 0.3567], ["Ga", 0.8333, 0.1667, 0.3567], ["N", 0.1667, 0.6667, 0.3437], ["N", 0.3333, 1.0, 0.3437], ["N", 0.1667, 0.1667, 0.3437], ["N", 0.3333, 0.5, 0.3437], ["N", 0.5, 0.8333, 0.3437], ["N", 0.5, 0.3333, 0.3437], ["N", 0.6667, 0.6667, 0.3437], ["N", 0.8333, 1.0, 0.3437], ["N", 0.6667, 0.1667, 0.3437], ["N", 0.8333, 0.5, 0.3437], ["N", 0.0, 0.8333, 0.3437], ["N", 1.0, 0.3333, 0.3437], ["H", 0.3333, 1.0, 0.3232], ["H", 0.1667, 0.1667, 0.3232], ["H", 0.3333, 0.5, 0.3232], ["H", 0.5, 0.8333, 0.3232], ["H", 0.6667, 0.6667, 0.3232], ["H", 0.6667, 0.1667, 0.3232], ["H", 0.8333, 0.5, 0.3232], ["H", 0.0, 0.8333, 0.3232], ["H", 1.0, 0.3333, 0.3232], ["Ga", 0.9992, 0.4974, 0.9995], ["Ga", 0.1605, 0.83, 0.0006], ["Ga", 0.9957, 0.9978, 0.9996], ["Ga", 0.1663, 0.3361, 0.9998], ["Ga", 0.3317, 0.6659, 0.9999], ["Ga", 0.3304, 0.165, 0.0067], ["Ga", 0.4986, 0.5007, 0.0071], ["Ga", 0.6641, 0.835, 0.0007], ["Ga", 0.4967, 0.9944, 0.9988], ["Ga", 0.6638, 0.3331, 0.9998], ["Ga", 0.8331, 0.669, 0.9977], ["Ga", 0.8325, 0.1676, 0.9997], ["N", 0.1638, 0.6647, 0.013], ["N", 0.3309, 0.9983, 0.0128], ["N", 0.1637, 0.1666, 0.0123], ["N", 0.3328, 0.5013, 0.014], ["N", 0.4972, 0.8308, 0.0134], ["N", 0.4966, 0.3323, 0.0145], ["N", 0.6662, 0.667, 0.013], ["N", 0.8315, 0.0014, 0.0132], ["N", 0.6606, 0.1642, 0.0119], ["N", 0.8319, 0.5011, 0.0115], ["N", 0.9975, 0.8332, 0.0131], ["N", 0.0, 0.3322, 0.0135], ["Ga", 0.1659, 0.6658, 0.0523], ["Ga", 0.3333, 0.9977, 0.053], ["Ga", 0.1641, 0.1665, 0.0528], ["Ga", 0.3317, 0.5006, 0.0534], ["Ga", 0.4997, 0.8329, 0.0524], ["Ga", 0.5012, 0.3333, 0.0543], ["Ga", 0.6692, 0.6689, 0.053], ["Ga", 0.8333, 0.0009, 0.0523], ["Ga", 0.666, 0.1658, 0.0518], ["Ga", 0.8341, 0.5011, 0.0516], ["Ga", 0.9996, 0.8332, 0.0522], ["Ga", 0.9995, 0.3332, 0.0524], ["N", 0.0, 0.5, 0.0653], ["N", 0.1667, 0.8333, 0.0653], ["N", 0.0, 0.0, 0.0653], ["N", 0.1667, 0.3333, 0.0653], ["N", 0.3333, 0.6667, 0.0653], ["N", 0.3333, 0.1667, 0.0653], ["N", 0.5, 0.5, 0.0653], ["N", 0.6667, 0.8333, 0.0653], ["N", 0.5, 0.0, 0.0653], ["N", 0.6667, 0.3333, 0.0653], ["N", 0.8333, 0.6667, 0.0653], ["N", 0.8333, 0.1667, 0.0653], ["Ga", 0.0, 0.5, 0.1049], ["Ga", 0.1667, 0.8333, 0.1049], ["Ga", 0.0, 0.0, 0.1049], ["Ga", 0.1667, 0.3333, 0.1049], ["Ga", 0.3333, 0.6667, 0.1049], ["Ga", 0.3333, 0.1667, 0.1049], ["Ga", 0.5, 0.5, 0.1049], ["Ga", 0.6667, 0.8333, 0.1049], ["Ga", 0.5, 0.0, 0.1049], ["Ga", 0.6667, 0.3333, 0.1049], ["Ga", 0.8333, 0.6667, 0.1049], ["Ga", 0.8333, 0.1667, 0.1049], ["N", 0.1667, 0.6667, 0.1178], ["N", 0.3333, 1.0, 0.1178], ["N", 0.1667, 0.1667, 0.1178], ["N", 0.3333, 0.5, 0.1178], ["N", 0.5, 0.8333, 0.1178], ["N", 0.5, 0.3333, 0.1178], ["N", 0.6667, 0.6667, 0.1178], ["N", 0.8333, 1.0, 0.1178], ["N", 0.6667, 0.1667, 0.1178], ["N", 0.8333, 0.5, 0.1178], ["N", 0.0, 0.8333, 0.1178], ["N", 1.0, 0.3333, 0.1178], ["Ga", 0.1667, 0.6667, 0.1573], ["Ga", 0.3333, 1.0, 0.1573], ["Ga", 0.1667, 0.1667, 0.1573], ["Ga", 0.3333, 0.5, 0.1573], ["Ga", 0.5, 0.8333, 0.1573], ["Ga", 0.5, 0.3333, 0.1573], ["Ga", 0.6667, 0.6667, 0.1573], ["Ga", 0.8333, 1.0, 0.1573], ["Ga", 0.6667, 0.1667, 0.1573], ["Ga", 0.8333, 0.5, 0.1573], ["Ga", 0.0, 0.8333, 0.1573], ["Ga", 1.0, 0.3333, 0.1573], ["N", 0.0, 0.5, 0.1702], ["N", 0.1667, 0.8333, 0.1702], ["N", 0.0, 0.0, 0.1702], ["N", 0.1667, 0.3333, 0.1702], ["N", 0.3333, 0.6667, 0.1702], ["N", 0.3333, 0.1667, 0.1702], ["N", 0.5, 0.5, 0.1702], ["N", 0.6667, 0.8333, 0.1702], ["N", 0.5, 0.0, 0.1702], ["N", 0.6667, 0.3333, 0.1702], ["N", 0.8333, 0.6667, 0.1702], ["N", 0.8333, 0.1667, 0.1702], ["Ga", 0.0, 0.5, 0.2097], ["Ga", 0.1667, 0.8333, 0.2097], ["Ga", 0.0, 0.0, 0.2097], ["Ga", 0.1667, 0.3333, 0.2097], ["Ga", 0.3333, 0.6667, 0.2097], ["Ga", 0.3333, 0.1667, 0.2097], ["Ga", 0.5, 0.5, 0.2097], ["Ga", 0.6667, 0.8333, 0.2097], ["Ga", 0.5, 0.0, 0.2097], ["Ga", 0.6667, 0.3333, 0.2097], ["Ga", 0.8333, 0.6667, 0.2097], ["Ga", 0.8333, 0.1667, 0.2097], ["N", 0.1667, 0.6667, 0.2226], ["N", 0.3333, 1.0, 0.2226], ["N", 0.1667, 0.1667, 0.2226], ["N", 0.3333, 0.5, 0.2226], ["N", 0.5, 0.8333, 0.2226], ["N", 0.5, 0.3333, 0.2226], ["N", 0.6667, 0.6667, 0.2226], ["N", 0.8333, 1.0, 0.2226], ["N", 0.6667, 0.1667, 0.2226], ["N", 0.8333, 0.5, 0.2226], ["N", 0.0, 0.8333, 0.2226], ["N", 1.0, 0.3333, 0.2226], ["H", 0.3333, 1.0, 0.2432], ["H", 0.1667, 0.1667, 0.2432], ["H", 0.3333, 0.5, 0.2432], ["H", 0.5, 0.8333, 0.2432], ["H", 0.6667, 0.6667, 0.2432], ["H", 0.6667, 0.1667, 0.2432], ["H", 0.8333, 0.5, 0.2432], ["H", 0.0, 0.8333, 0.2432], ["H", 1.0, 0.3333, 0.2432], ["Si", 0.8652, 0.2679, 0.668], ["O", 0.281, 0.5596, 0.8617], ["Nb", 0.8209, 0.8596, 0.944], ["O", 0.0572, 0.0513, 0.7929], ["Nb", 0.2447, 0.551, 0.6239], ["O", 0.6026, 0.3976, 0.8606], ["O", 0.9559, 0.1939, 0.6567], ["Nb", 0.1157, 0.937, 0.683], ["O", 0.0174, 0.3423, 0.9233], ["O", 0.1687, 0.6144, 0.7058], ["O", 0.7094, 0.9661, 0.6421], ["O", 0.9308, 0.2404, 0.7768], ["O", 0.3012, 0.1256, 0.8895], ["Si", 0.6299, 0.3251, 0.9343], ["O", 0.7942, 0.8444, 0.8043], ["Si", 0.8882, 0.0438, 0.8835], ["Si", 0.2002, 0.1643, 0.8718], ["O", 0.5712, 0.9485, 0.8409], ["Nb", 0.6498, 0.3538, 0.8296], ["O", 0.2978, 0.3301, 0.8649], ["O", 0.9436, 0.4321, 0.6565], ["O", 0.516, 0.7372, 0.8084], ["O", 0.8247, 0.7073, 0.9625], ["O", 0.0099, 0.4995, 0.6049], ["O", 0.9796, 0.9922, 0.963], ["O", 0.7403, 0.4754, 0.6528], ["O", 0.0483, 0.4588, 0.7469], ["O", 0.3192, 0.7813, 0.8199], ["O", 0.7782, 0.3356, 0.9279], ["O", 0.6867, 0.6762, 0.645], ["O", 0.2075, 0.3743, 0.9644], ["O", 0.5367, 0.5173, 0.6022], ["Nb", 0.8992, 0.0251, 0.6383], ["O", 0.8447, 0.6373, 0.8686], ["Si", 0.6482, 0.0872, 0.8595], ["O", 0.1921, 0.1086, 0.6984], ["O", 0.7183, 0.0814, 0.7454], ["O", 0.4226, 0.32, 0.7571], ["Nb", 0.8454, 0.6961, 0.723], ["O", 0.4474, 0.9389, 0.9638], ["Nb", 0.6478, 0.7275, 0.7834], ["O", 0.191, 0.3898, 0.6037], ["O", 0.4505, 0.9422, 0.7369], ["Nb", 0.979, 0.9688, 0.8259], ["O", 0.1536, 0.0642, 0.8457], ["O", 0.7247, 0.1982, 0.6482], ["O", 0.9409, 0.9348, 0.6627], ["O", 0.2027, 0.4789, 0.6629], ["O", 0.5554, 0.5317, 0.7912], ["O", 0.782, 0.1047, 0.8761], ["Si", 0.3507, 0.4812, 0.8778], ["Si", 0.4141, 0.0831, 0.8997], ["O", 0.3279, 0.9253, 0.9115], ["Si", 0.5792, 0.654, 0.6204], ["O", 0.7552, 0.3448, 0.7524], ["O", 0.5189, 0.581, 0.8759], ["O", 0.7042, 0.3344, 0.601], ["Nb", 0.3676, 0.4986, 0.6825], ["Nb", 0.6786, 0.5783, 0.889], ["O", 0.0001, 0.4693, 0.9627], ["O", 0.7493, 0.7207, 0.9125], ["O", 0.1955, 0.7595, 0.7492], ["O", 0.9899, 0.7977, 0.8271], ["Nb", 0.0932, 0.6073, 0.6716], ["Nb", 0.1951, 0.4837, 0.936], ["O", 0.6236, 0.4431, 0.9158], ["O", 0.0231, 0.0091, 0.608], ["O", 0.549, 0.0256, 0.606], ["Nb", 0.0761, 0.2388, 0.7946], ["O", 0.4949, 0.4422, 0.6682], ["Si", 0.4325, 0.369, 0.788], ["O", 0.0595, 0.1483, 0.8862], ["Nb", 0.8365, 0.4796, 0.6205], ["Nb", 0.2641, 0.2111, 0.7341], ["O", 0.5284, 0.0918, 0.8781], ["Si", 0.8984, 0.3267, 0.9448], ["Si", 0.2926, 0.9125, 0.734], ["O", 0.7177, 0.6082, 0.6953], ["O", 0.6166, 0.3511, 0.9657], ["O", 0.2416, 0.8946, 0.7021], ["O", 0.9479, 0.6077, 0.7292], ["O", 0.3009, 0.141, 0.6032], ["O", 0.6558, 0.7955, 0.6025], ["O", 0.1569, 0.8179, 0.9633], ["O", 0.2736, 0.0404, 0.7445], ["O", 0.4632, 0.6593, 0.6972], ["O", 0.9713, 0.8737, 0.7136], ["Si", 0.574, 0.9552, 0.7563], ["O", 0.8107, 0.5236, 0.8206], ["O", 0.4947, 0.2877, 0.8067], ["Si", 0.0954, 0.6089, 0.7349], ["O", 0.327, 0.6894, 0.5987], ["O", 0.8676, 0.9354, 0.8594], ["O", 0.1273, 0.2082, 0.7527], ["O", 0.2052, 0.693, 0.6431], ["O", 0.8604, 0.2719, 0.7003], ["O", 0.674, 0.8479, 0.9636], ["Si", 0.4889, 0.8654, 0.8139], ["Si", 0.1751, 0.9997, 0.6154], ["O", 0.1341, 0.4573, 0.8096], ["O", 0.8302, 0.1904, 0.9636], ["O", 0.3103, 0.4687, 0.9097], ["O", 0.311, 0.6541, 0.963], ["O", 0.1999, 0.6456, 0.9207], ["O", 0.5322, 0.9685, 0.7879], ["O", 0.8279, 0.134, 0.6046], ["O", 0.989, 0.1647, 0.8271], ["O", 0.8434, 0.9807, 0.9137], ["O", 0.5918, 0.8163, 0.7573], ["Nb", 0.8591, 0.279, 0.7426], ["O", 0.8466, 0.6292, 0.6027], ["Si", 0.6864, 0.0817, 0.6238], ["Si", 0.6596, 0.5496, 0.6652], ["Si", 0.9244, 0.6477, 0.8405], ["O", 0.4327, 0.6119, 0.6373], ["O", 0.306, 0.3713, 0.7118], ["O", 0.76, 0.7001, 0.7543], ["O", 0.2826, 0.3373, 0.7988], ["Nb", 0.2925, 0.8135, 0.9427], ["O", 0.0449, 0.6076, 0.8466], ["Nb", 0.1974, 0.5979, 0.8326], ["O", 0.4973, 0.1791, 0.9255], ["O", 0.1536, 0.8587, 0.6022], ["O", 0.0115, 0.7158, 0.6748], ["O", 0.1891, 0.9927, 0.6477], ["O", 0.7001, 0.2207, 0.8388]]}, "structure_after_r2scan": {"lattice_angstrom": [[9.567, 5.524, 0.0], [-9.567, 5.524, 0.0], [0.0, 0.0, 49.54]], "sites_fractional": [["Ga", 0.0036, 0.5013, 0.5668], ["Ga", 0.1688, 0.8355, 0.5665], ["Ga", 0.0016, 0.0021, 0.5673], ["Ga", 0.1712, 0.3397, 0.5673], ["Ga", 0.336, 0.6713, 0.563], ["Ga", 0.3341, 0.166, 0.5672], ["Ga", 0.5043, 0.5012, 0.5663], ["Ga", 0.6627, 0.8265, 0.5663], ["Ga", 0.5068, 0.0028, 0.5689], ["Ga", 0.6691, 0.3329, 0.5643], ["Ga", 0.8361, 0.6657, 0.5657], ["Ga", 0.8347, 0.1666, 0.5673], ["N", 0.1645, 0.6685, 0.5527], ["N", 0.3401, 0.0013, 0.5542], ["N", 0.1666, 0.1699, 0.5543], ["N", 0.3376, 0.5024, 0.5529], ["N", 0.5041, 0.8389, 0.5529], ["N", 0.5002, 0.3317, 0.5539], ["N", 0.6712, 0.6659, 0.5526], ["N", 0.8333, 0.9977, 0.555], ["N", 0.6701, 0.1662, 0.5533], ["N", 0.8373, 0.5003, 0.5526], ["N", 0.0001, 0.8363, 0.5536], ["N", 0.001, 0.3329, 0.5542], ["Ga", 0.1653, 0.667, 0.5137], ["Ga", 0.3352, 0.0002, 0.5148], ["Ga", 0.1665, 0.1673, 0.5146], ["Ga", 0.3338, 0.4996, 0.5139], ["Ga", 0.5012, 0.8355, 0.5139], ["Ga", 0.4995, 0.333, 0.5143], ["Ga", 0.6674, 0.6666, 0.5138], ["Ga", 0.8335, 0.9995, 0.5148], ["Ga", 0.6668, 0.1657, 0.5142], ["Ga", 0.8344, 0.5004, 0.5137], ["Ga", 0.9998, 0.8339, 0.5143], ["Ga", 1.0, 0.3332, 0.5146], ["N", 0.0, 0.5, 0.501], ["N", 0.1667, 0.8333, 0.501], ["N", 0.0, 0.0, 0.501], ["N", 0.1667, 0.3333, 0.501], ["N", 0.3333, 0.6667, 0.501], ["N", 0.3333, 0.1667, 0.501], ["N", 0.5, 0.5, 0.501], ["N", 0.6667, 0.8333, 0.501], ["N", 0.5, 0.0, 0.501], ["N", 0.6667, 0.3333, 0.501], ["N", 0.8333, 0.6667, 0.501], ["N", 0.8333, 0.1667, 0.501], ["Ga", 0.0, 0.5, 0.4615], ["Ga", 0.1667, 0.8333, 0.4615], ["Ga", 0.0, 0.0, 0.4615], ["Ga", 0.1667, 0.3333, 0.4615], ["Ga", 0.3333, 0.6667, 0.4615], ["Ga", 0.3333, 0.1667, 0.4615], ["Ga", 0.5, 0.5, 0.4615], ["Ga", 0.6667, 0.8333, 0.4615], ["Ga", 0.5, 0.0, 0.4615], ["Ga", 0.6667, 0.3333, 0.4615], ["Ga", 0.8333, 0.6667, 0.4615], ["Ga", 0.8333, 0.1667, 0.4615], ["N", 0.1667, 0.6667, 0.4486], ["N", 0.3333, 1.0, 0.4486], ["N", 0.1667, 0.1667, 0.4486], ["N", 0.3333, 0.5, 0.4486], ["N", 0.5, 0.8333, 0.4486], ["N", 0.5, 0.3333, 0.4486], ["N", 0.6667, 0.6667, 0.4486], ["N", 0.8333, 1.0, 0.4486], ["N", 0.6667, 0.1667, 0.4486], ["N", 0.8333, 0.5, 0.4486], ["N", 0.0, 0.8333, 0.4486], ["N", 1.0, 0.3333, 0.4486], ["Ga", 0.1667, 0.6667, 0.4091], ["Ga", 0.3333, 1.0, 0.4091], ["Ga", 0.1667, 0.1667, 0.4091], ["Ga", 0.3333, 0.5, 0.4091], ["Ga", 0.5, 0.8333, 0.4091], ["Ga", 0.5, 0.3333, 0.4091], ["Ga", 0.6667, 0.6667, 0.4091], ["Ga", 0.8333, 1.0, 0.4091], ["Ga", 0.6667, 0.1667, 0.4091], ["Ga", 0.8333, 0.5, 0.4091], ["Ga", 0.0, 0.8333, 0.4091], ["Ga", 1.0, 0.3333, 0.4091], ["N", 0.0, 0.5, 0.3962], ["N", 0.1667, 0.8333, 0.3962], ["N", 0.0, 0.0, 0.3962], ["N", 0.1667, 0.3333, 0.3962], ["N", 0.3333, 0.6667, 0.3962], ["N", 0.3333, 0.1667, 0.3962], ["N", 0.5, 0.5, 0.3962], ["N", 0.6667, 0.8333, 0.3962], ["N", 0.5, 0.0, 0.3962], ["N", 0.6667, 0.3333, 0.3962], ["N", 0.8333, 0.6667, 0.3962], ["N", 0.8333, 0.1667, 0.3962], ["Ga", 0.0, 0.5, 0.3567], ["Ga", 0.1667, 0.8333, 0.3567], ["Ga", 0.0, 0.0, 0.3567], ["Ga", 0.1667, 0.3333, 0.3567], ["Ga", 0.3333, 0.6667, 0.3567], ["Ga", 0.3333, 0.1667, 0.3567], ["Ga", 0.5, 0.5, 0.3567], ["Ga", 0.6667, 0.8333, 0.3567], ["Ga", 0.5, 0.0, 0.3567], ["Ga", 0.6667, 0.3333, 0.3567], ["Ga", 0.8333, 0.6667, 0.3567], ["Ga", 0.8333, 0.1667, 0.3567], ["N", 0.1667, 0.6667, 0.3437], ["N", 0.3333, 1.0, 0.3437], ["N", 0.1667, 0.1667, 0.3437], ["N", 0.3333, 0.5, 0.3437], ["N", 0.5, 0.8333, 0.3437], ["N", 0.5, 0.3333, 0.3437], ["N", 0.6667, 0.6667, 0.3437], ["N", 0.8333, 1.0, 0.3437], ["N", 0.6667, 0.1667, 0.3437], ["N", 0.8333, 0.5, 0.3437], ["N", 0.0, 0.8333, 0.3437], ["N", 1.0, 0.3333, 0.3437], ["H", 0.3333, 1.0, 0.3232], ["H", 0.1667, 0.1667, 0.3232], ["H", 0.3333, 0.5, 0.3232], ["H", 0.5, 0.8333, 0.3232], ["H", 0.6667, 0.6667, 0.3232], ["H", 0.6667, 0.1667, 0.3232], ["H", 0.8333, 0.5, 0.3232], ["H", 0.0, 0.8333, 0.3232], ["H", 1.0, 0.3333, 0.3232], ["Ga", 0.9991, 0.4967, 0.9992], ["Ga", 0.1613, 0.8299, 0.0], ["Ga", 0.9956, 0.9968, 0.9988], ["Ga", 0.1669, 0.3362, 0.9995], ["Ga", 0.3329, 0.6663, 0.9995], ["Ga", 0.3305, 0.1647, 0.006], ["Ga", 0.4994, 0.5006, 0.006], ["Ga", 0.6652, 0.8347, 0.9997], ["Ga", 0.4976, 0.9943, 0.9984], ["Ga", 0.6648, 0.3341, 0.9992], ["Ga", 0.8338, 0.6688, 0.9973], ["Ga", 0.8339, 0.1673, 0.9995], ["N", 0.1646, 0.6646, 0.0127], ["N", 0.3316, 0.9982, 0.0127], ["N", 0.1637, 0.1662, 0.0122], ["N", 0.3337, 0.5015, 0.0138], ["N", 0.4987, 0.8311, 0.0132], ["N", 0.4972, 0.3322, 0.0141], ["N", 0.6666, 0.667, 0.0128], ["N", 0.8319, 0.0007, 0.013], ["N", 0.6619, 0.165, 0.0116], ["N", 0.8325, 0.5011, 0.0116], ["N", 0.9987, 0.8332, 0.013], ["N", 0.0009, 0.3325, 0.0135], ["Ga", 0.1659, 0.6657, 0.052], ["Ga", 0.3333, 0.9976, 0.0527], ["Ga", 0.1639, 0.1664, 0.0525], ["Ga", 0.332, 0.5007, 0.0531], ["Ga", 0.5, 0.8328, 0.0521], ["Ga", 0.5012, 0.3334, 0.0539], ["Ga", 0.669, 0.6689, 0.0526], ["Ga", 0.8332, 0.0006, 0.052], ["Ga", 0.6661, 0.166, 0.0515], ["Ga", 0.8342, 0.5012, 0.0514], ["Ga", 0.9996, 0.8332, 0.0519], ["Ga", 0.9996, 0.3333, 0.0523], ["N", 0.0, 0.5, 0.0653], ["N", 0.1667, 0.8333, 0.0653], ["N", 0.0, 0.0, 0.0653], ["N", 0.1667, 0.3333, 0.0653], ["N", 0.3333, 0.6667, 0.0653], ["N", 0.3333, 0.1667, 0.0653], ["N", 0.5, 0.5, 0.0653], ["N", 0.6667, 0.8333, 0.0653], ["N", 0.5, 0.0, 0.0653], ["N", 0.6667, 0.3333, 0.0653], ["N", 0.8333, 0.6667, 0.0653], ["N", 0.8333, 0.1667, 0.0653], ["Ga", 0.0, 0.5, 0.1049], ["Ga", 0.1667, 0.8333, 0.1049], ["Ga", 0.0, 0.0, 0.1049], ["Ga", 0.1667, 0.3333, 0.1049], ["Ga", 0.3333, 0.6667, 0.1049], ["Ga", 0.3333, 0.1667, 0.1049], ["Ga", 0.5, 0.5, 0.1049], ["Ga", 0.6667, 0.8333, 0.1049], ["Ga", 0.5, 0.0, 0.1049], ["Ga", 0.6667, 0.3333, 0.1049], ["Ga", 0.8333, 0.6667, 0.1049], ["Ga", 0.8333, 0.1667, 0.1049], ["N", 0.1667, 0.6667, 0.1178], ["N", 0.3333, 1.0, 0.1178], ["N", 0.1667, 0.1667, 0.1178], ["N", 0.3333, 0.5, 0.1178], ["N", 0.5, 0.8333, 0.1178], ["N", 0.5, 0.3333, 0.1178], ["N", 0.6667, 0.6667, 0.1178], ["N", 0.8333, 1.0, 0.1178], ["N", 0.6667, 0.1667, 0.1178], ["N", 0.8333, 0.5, 0.1178], ["N", 0.0, 0.8333, 0.1178], ["N", 1.0, 0.3333, 0.1178], ["Ga", 0.1667, 0.6667, 0.1573], ["Ga", 0.3333, 1.0, 0.1573], ["Ga", 0.1667, 0.1667, 0.1573], ["Ga", 0.3333, 0.5, 0.1573], ["Ga", 0.5, 0.8333, 0.1573], ["Ga", 0.5, 0.3333, 0.1573], ["Ga", 0.6667, 0.6667, 0.1573], ["Ga", 0.8333, 1.0, 0.1573], ["Ga", 0.6667, 0.1667, 0.1573], ["Ga", 0.8333, 0.5, 0.1573], ["Ga", 0.0, 0.8333, 0.1573], ["Ga", 1.0, 0.3333, 0.1573], ["N", 0.0, 0.5, 0.1702], ["N", 0.1667, 0.8333, 0.1702], ["N", 0.0, 0.0, 0.1702], ["N", 0.1667, 0.3333, 0.1702], ["N", 0.3333, 0.6667, 0.1702], ["N", 0.3333, 0.1667, 0.1702], ["N", 0.5, 0.5, 0.1702], ["N", 0.6667, 0.8333, 0.1702], ["N", 0.5, 0.0, 0.1702], ["N", 0.6667, 0.3333, 0.1702], ["N", 0.8333, 0.6667, 0.1702], ["N", 0.8333, 0.1667, 0.1702], ["Ga", 0.0, 0.5, 0.2097], ["Ga", 0.1667, 0.8333, 0.2097], ["Ga", 0.0, 0.0, 0.2097], ["Ga", 0.1667, 0.3333, 0.2097], ["Ga", 0.3333, 0.6667, 0.2097], ["Ga", 0.3333, 0.1667, 0.2097], ["Ga", 0.5, 0.5, 0.2097], ["Ga", 0.6667, 0.8333, 0.2097], ["Ga", 0.5, 0.0, 0.2097], ["Ga", 0.6667, 0.3333, 0.2097], ["Ga", 0.8333, 0.6667, 0.2097], ["Ga", 0.8333, 0.1667, 0.2097], ["N", 0.1667, 0.6667, 0.2226], ["N", 0.3333, 1.0, 0.2226], ["N", 0.1667, 0.1667, 0.2226], ["N", 0.3333, 0.5, 0.2226], ["N", 0.5, 0.8333, 0.2226], ["N", 0.5, 0.3333, 0.2226], ["N", 0.6667, 0.6667, 0.2226], ["N", 0.8333, 1.0, 0.2226], ["N", 0.6667, 0.1667, 0.2226], ["N", 0.8333, 0.5, 0.2226], ["N", 0.0, 0.8333, 0.2226], ["N", 1.0, 0.3333, 0.2226], ["H", 0.3333, 1.0, 0.2432], ["H", 0.1667, 0.1667, 0.2432], ["H", 0.3333, 0.5, 0.2432], ["H", 0.5, 0.8333, 0.2432], ["H", 0.6667, 0.6667, 0.2432], ["H", 0.6667, 0.1667, 0.2432], ["H", 0.8333, 0.5, 0.2432], ["H", 0.0, 0.8333, 0.2432], ["H", 1.0, 0.3333, 0.2432], ["Si", 0.858, 0.2754, 0.6687], ["O", 0.2866, 0.5609, 0.8616], ["Nb", 0.8227, 0.8567, 0.943], ["O", 0.0625, 0.0557, 0.7919], ["Nb", 0.2241, 0.5467, 0.6236], ["O", 0.6087, 0.4069, 0.858], ["O", 0.952, 0.2046, 0.6579], ["Nb", 0.1163, 0.9471, 0.6835], ["O", 0.0211, 0.3436, 0.9231], ["O", 0.1651, 0.6223, 0.7063], ["O", 0.7117, 0.9716, 0.6414], ["O", 0.9329, 0.2454, 0.7769], ["O", 0.3027, 0.1229, 0.8895], ["Si", 0.6324, 0.3241, 0.9338], ["O", 0.7992, 0.8502, 0.8035], ["Si", 0.8917, 0.0426, 0.8826], ["Si", 0.2034, 0.1634, 0.8714], ["O", 0.5703, 0.9532, 0.842], ["Nb", 0.6556, 0.3577, 0.8274], ["O", 0.3031, 0.3305, 0.8655], ["O", 0.9328, 0.4391, 0.6568], ["O", 0.5208, 0.745, 0.8092], ["O", 0.8272, 0.705, 0.9622], ["O", 0.0076, 0.5028, 0.605], ["O", 0.9814, 0.9901, 0.9624], ["O", 0.7306, 0.4811, 0.652], ["O", 0.0458, 0.4699, 0.748], ["O", 0.3212, 0.7867, 0.8199], ["O", 0.7762, 0.3244, 0.9278], ["O", 0.6726, 0.6793, 0.6445], ["O", 0.2082, 0.3736, 0.9642], ["O", 0.5263, 0.5139, 0.6024], ["Nb", 0.9029, 0.0385, 0.6389], ["O", 0.8517, 0.6391, 0.8675], ["Si", 0.6536, 0.0936, 0.8597], ["O", 0.1935, 0.1214, 0.6976], ["O", 0.7152, 0.0904, 0.7459], ["O", 0.4281, 0.3355, 0.7552], ["Nb", 0.8432, 0.7048, 0.722], ["O", 0.4492, 0.9397, 0.9636], ["Nb", 0.6491, 0.7343, 0.7831], ["O", 0.1802, 0.3869, 0.6036], ["O", 0.4452, 0.9471, 0.7385], ["Nb", 0.984, 0.9718, 0.8246], ["O", 0.159, 0.0663, 0.8451], ["O", 0.718, 0.2006, 0.6488], ["O", 0.9414, 0.9468, 0.6633], ["O", 0.1885, 0.4824, 0.6627], ["O", 0.5576, 0.5387, 0.7912], ["O", 0.7873, 0.1066, 0.8758], ["Si", 0.3566, 0.4831, 0.8776], ["Si", 0.4176, 0.0849, 0.9001], ["O", 0.334, 0.9249, 0.9114], ["Si", 0.561, 0.6497, 0.6204], ["O", 0.7555, 0.3525, 0.755], ["O", 0.5251, 0.5835, 0.876], ["O", 0.7029, 0.3388, 0.6011], ["Nb", 0.359, 0.5058, 0.6812], ["Nb", 0.6858, 0.5783, 0.8875], ["O", 0.9968, 0.4675, 0.9626], ["O", 0.7581, 0.7184, 0.912], ["O", 0.1858, 0.7704, 0.7491], ["O", 0.9957, 0.8004, 0.826], ["Nb", 0.0859, 0.6142, 0.6723], ["Nb", 0.199, 0.484, 0.9356], ["O", 0.6314, 0.4393, 0.9137], ["O", 0.0223, 0.0154, 0.6081], ["O", 0.5489, 0.0303, 0.6058], ["Nb", 0.0807, 0.2442, 0.7939], ["O", 0.4867, 0.4452, 0.6686], ["Si", 0.4379, 0.3754, 0.7867], ["O", 0.0626, 0.1472, 0.8859], ["Nb", 0.8322, 0.4842, 0.6208], ["Nb", 0.2653, 0.2251, 0.7332], ["O", 0.5384, 0.1015, 0.8794], ["Si", 0.9008, 0.324, 0.9445], ["Si", 0.2895, 0.9229, 0.7343], ["O", 0.7138, 0.6182, 0.6945], ["O", 0.6228, 0.3572, 0.9651], ["O", 0.244, 0.9061, 0.7021], ["O", 0.9401, 0.6104, 0.7283], ["O", 0.3002, 0.1441, 0.6032], ["O", 0.6284, 0.789, 0.602], ["O", 0.1587, 0.8193, 0.9629], ["O", 0.2741, 0.0539, 0.7441], ["O", 0.4562, 0.6685, 0.6947], ["O", 0.9713, 0.8839, 0.7137], ["Si", 0.5724, 0.9633, 0.7572], ["O", 0.8182, 0.527, 0.819], ["O", 0.5026, 0.2921, 0.8041], ["Si", 0.0897, 0.6178, 0.7351], ["O", 0.3169, 0.6859, 0.5989], ["O", 0.8715, 0.9345, 0.8588], ["O", 0.128, 0.2194, 0.7524], ["O", 0.1919, 0.696, 0.6431], ["O", 0.8539, 0.2834, 0.7009], ["O", 0.6743, 0.8437, 0.9628], ["Si", 0.4915, 0.8716, 0.8145], ["Si", 0.1727, 0.0039, 0.6154], ["O", 0.144, 0.4645, 0.8086], ["O", 0.8388, 0.1878, 0.9634], ["O", 0.3166, 0.4724, 0.9098], ["O", 0.3158, 0.6551, 0.9626], ["O", 0.1991, 0.6444, 0.9208], ["O", 0.5359, 0.9778, 0.7891], ["O", 0.8284, 0.1442, 0.6049], ["O", 0.9925, 0.1647, 0.8264], ["O", 0.8456, 0.9781, 0.9131], ["O", 0.5899, 0.8241, 0.7579], ["Nb", 0.8576, 0.2883, 0.7436], ["O", 0.8432, 0.633, 0.6027], ["Si", 0.6854, 0.0871, 0.6239], ["Si", 0.6503, 0.5551, 0.6649], ["Si", 0.9314, 0.6501, 0.8391], ["O", 0.4138, 0.6026, 0.6373], ["O", 0.2994, 0.3833, 0.7114], ["O", 0.7555, 0.7065, 0.7532], ["O", 0.2874, 0.3381, 0.7983], ["Nb", 0.2941, 0.813, 0.9425], ["O", 0.0499, 0.6078, 0.8457], ["Nb", 0.2048, 0.6019, 0.8323], ["O", 0.4943, 0.1788, 0.9265], ["O", 0.1501, 0.8629, 0.6019], ["O", 0.0057, 0.7244, 0.676], ["O", 0.1859, 0.9967, 0.6477], ["O", 0.7038, 0.2252, 0.8388]]}, "definitions": "The barrier for holes is the channel's valence edge less the insulator's, and that for electrons is the insulator's conduction edge less the channel's. By our own rule, the glass's valence edge passes over one filled level for every 20 anions, which in oxides usually puts it 0.2 to 0.7 eV under the highest, and with nitrogen can put it further. Its conduction edge passes over up to as many empty levels that are spread over fewer than ten atoms.", "run_times": ["r²SCAN and HSE06 on the channel's crystal (4 atoms): 11 s on 16 vCPUs (Intel Xeon).", "melt, quench and vibrations of the glass with PET-MAD, 6 runs (104 atoms): 958 to 1,610 s each on 4 vCPUs (AMD EPYC, Intel Xeon).", "r²SCAN relaxation of the glass in the DFT code, 6 runs (104 atoms): 196 to 941 s each on 16 vCPUs (AMD EPYC, Intel Xeon).", "levels of the glass in the DFT code, once with HSE06 and twice with dielectric-dependent PBE0, 6 runs (104 atoms): 243 to 630 s each on 16 vCPUs (AMD EPYC, Intel Xeon).", "melt and quench of the insulator on the channel with PET-MAD, 10 runs (294 atoms): 771 to 1,895 s each on 16 vCPUs (AMD EPYC, Intel Xeon).", "r²SCAN relaxation of the stack in the DFT code, 10 runs (384 atoms): 396 to 852 s each on 16 vCPUs (AMD EPYC, Intel Xeon)."]}